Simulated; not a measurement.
{"formula": "BaPb2Cl6", "space_group": "P-31m", "property": "band gap", "method": {"name": "HSE06, without phonons or spin–orbit coupling, but for the values that name the coupling", "program": "dft", "known_error": "In our tests on 56 compounds of Tl, Pb or Bi, HSE06 without spin–orbit coupling missed the measured gap by 0.5 eV on average, and was usually too wide."}, "notes": ["The change that spin–orbit coupling makes to the gap is from HSE06 made self-consistent with it.", "If this is a halide perovskite, its gap with the coupling is far too narrow: in our tests by 0.5 eV with germanium, and in static cubic cells by 1.1 to 2.1 with tin and 1.5 with lead."], "structure": {"cell": {"a": 7.39, "c": 6.478}, "sites": [["Ba", "1a", 0, 0, 0], ["Pb", "2d", "1/3", "2/3", 0.5], ["Cl", "6k", 0.3505, 0, 0.2532]], "relaxed_in": "r²SCAN+rVV10", "starting_structure": "a calculated one from the Alexandria database"}, "values": {"band_gap_eV": 4.56, "gap_type": "direct", "valence_top_at": "A", "conduction_bottom_at": "A", "least_direct_gap_eV": 4.56, "band_gap_with_spin_orbit_eV": 3.93, "least_direct_gap_with_spin_orbit_eV": 3.93}, "ground_state": {"method": "r²SCAN+rVV10", "program": "dft", "energy_above_hull_meV_per_atom": 102, "band_gap_eV": 3.99, "band_gap_with_spin_orbit_eV": 3.35, "magnetic_order": "none"}, "run_times": {"this_property": ["HSE06 single point with band energies, 2 runs (9 atoms): 4 s (12 k-points, bands at 1 k-point) and 12 s (3×3×3 k-mesh, bands at 4 k-points) on 16 vCPUs.", "HSE06+SOC single point with band energies (9 atoms, 12 k-points, bands at 1 k-point): 37 s on 16 vCPUs (Intel Xeon).", "Together these used 14 vCPU-minutes."]}}